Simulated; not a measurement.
{"formula": "C6H4BF3O2", "space_group": "P2_1/c", "property": "relaxed structure and formation energy", "method": {"name": "r²SCAN+rVV10", "program": "dft", "known_error": "On molecular and organic crystals with hydrogen in our tests, none with a Hubbard U, it put 14 formation energies 0.1 eV per atom below their measured enthalpies, and made volumes 5% too small, on average. Its competing phases and elements may have used any of our builds. Put on one zero, their energies agreed within 0.13 meV per atom in nine of ten, but about one magnetic run in fifty ended in another state."}, "notes": ["The hull is built from a list of measured and predicted phases of these elements, in the same method. Most of those were relaxed by a learned potential and then loosely by DFT, which in a few left the potential's cell as it was.", "The formation energy leaves out zero-point energy, which matters with so much hydrogen.", "The cohesive energy is relative to free atoms, and not to free molecules.", "An organic compound can lie far above the hull and still keep, since its bonds change only over high barriers.", "The groups are judged by their atoms' distances, and leave out bonds to metals.", "A label such as C1 counts that element's sites, in the structure's order.", "The formation energy is relative to graphite, H₂ molecules, α-rhombohedral B, O₂ molecules and F₂ molecules.", "In a crystal of molecules, the gap in r²SCAN+rVV10 was typically 35 to 45% narrower than by G₀W₀ in our tests."], "values": {"formation_energy_eV_per_atom": -0.856, "energy_above_hull_meV_per_atom": 353, "cohesive_energy_eV_per_atom": 5.25, "band_gap_eV": 4.33, "gap_is_direct": false, "least_direct_gap_eV": 4.39, "density_g_per_cm3": 1.92, "volume_Å3_per_atom": 9.52, "magnetic_order": "none", "covalent_groups_of_non_metals_per_formula_unit": {"C6H4BF3O2": 1}, "dimensions_of_bonding": 0, "is_polar": false, "nearest_neighbours_Å": {"H–O": 0.97, "C–H": 1.08, "C–F": 1.34, "B–O": 1.36, "C–C": 1.38}, "neighbours": {"C1, C4 and C5": "1 F at 1.34 to 1.35 Å and 2 C at 1.38 to 1.40 Å", "C2 and C6": "1 H at 1.08 Å and 2 C at 1.38 Å (C–C–C 116°)", "C3": "2 C at 1.39 and 1.40 Å (113° apart) and 1 B at 1.57 Å", "H1 and H4": "1 C at 1.08 Å", "H2 and H3": "1 O at 0.97 to 0.98 Å, facing 1 O at 1.78 to 1.96 Å (O–H···O 147 to 177°)", "B": "2 O at 1.36 and 1.37 Å (118° apart) and 1 C at 1.57 Å", "O1 and O2": "1 H at 0.97 to 0.98 Å and 1 B at 1.36 to 1.37 Å", "F1, F2 and F3": "1 C at 1.34 to 1.35 Å"}, "lowest_mixture_of_other_formulas": [{"formula": "H2BOF3·H2O", "space_group": "P2_1/c", "share_of_atoms": 0.625, "formation_energy_eV_per_atom": -1.934, "structure_is_from": "the Materials Project"}, {"formula": "C", "share_of_atoms": 0.375}], "energy_above_that_mixture_meV_per_atom": 353}, "structure": {"cell": {"a": 4.973, "b": 5.206, "c": 24.063, "beta": 102.03}, "sites": [["C", "4e", 0.0213, 0.0405, 0.1535], ["C", "4e", 0.0841, 0.2349, 0.1932], ["C", "4e", 0.1443, 0.495, 0.6069], ["C", "4e", 0.2858, 0.0939, 0.6855], ["C", "4e", 0.3474, 0.1863, 0.1041], ["C", "4e", 0.4231, 0.1124, 0.6414], ["H", "4e", -0.0181, 0.2503, 0.2285], ["H", "4e", 0.2039, 0.031, 0.4736], ["H", "4e", 0.4246, 0.7686, 0.0372], ["H", "4e", 0.4179, 0.4792, 0.864], ["B", "4e", 0.063, 0.7129, 0.5615], ["O", "4e", 0.1871, 0.1709, 0.4456], ["O", "4e", 0.235, 0.7099, 0.0269], ["F", "4e", 0.1714, 0.1287, 0.8381], ["F", "4e", 0.3532, 0.5983, 0.223], ["F", "4e", 0.4846, 0.1671, 0.0614]], "relaxed_in": "r²SCAN+rVV10", "before_relaxation": {"source": "a measured one from the Crystallography Open Database", "space_group": "P2_1/c", "cell": {"a": 5.003, "b": 5.334, "c": 24.707, "beta": 101.42}, "sites": [["C", "4e", 0.0271, 0.0107, 0.153], ["C", "4e", 0.0891, 0.195, 0.1927], ["C", "4e", 0.1461, 0.5148, 0.6068], ["C", "4e", 0.2856, 0.1338, 0.6853], ["C", "4e", 0.3434, 0.166, 0.1043], ["C", "4e", 0.4183, 0.1415, 0.6416], ["H", "4e", 0.0012, 0.2036, 0.2234], ["H", "4e", 0.1963, 0.058, 0.4703], ["H", "4e", 0.3956, 0.749, 0.0366], ["H", "4e", 0.4467, 0.5218, 0.8626], ["B", "4e", 0.0656, 0.7253, 0.5614], ["O", "4e", 0.183, 0.1655, 0.4459], ["O", "4e", 0.2388, 0.7006, 0.0282], ["F", "4e", 0.1625, 0.1593, 0.8392], ["F", "4e", 0.3517, 0.5504, 0.223], ["F", "4e", 0.4764, 0.1563, 0.0615]]}}, "measured": ["The calculation began from the structure of COD 4512184 (doi:10.1021/cg501132d)."], "notes_on_the_results": {"notes": ["DFT reaches this structure both by itself and after a learned potential has taken the relaxation's first steps. No distortion of lower symmetry was looked for, except any that an order of spins or orbitals brings, so the crystal may be unstable against one.", "Its volume ends 6% smaller than in the measured structure from which it began. The calculation leaves out thermal and zero-point expansion.", "The strongest bonds, judged by their lengths, form separate C₆H₄BO₂F₃ groups, and the shortest contact between those is H–O at 1.78 Å. Between atoms other than H it is O–O at 2.76 Å.", "Another structure of this formula, a measured one (COD 4512183) in space group P-1, made of separate C₆H₄BO₂F₃ molecules whose atoms are bonded differently, lies 24 meV per atom above the crystal.", "No moments survive from a start with parallel spins.", "The band gap is indirect, from a point near k = (0.34, 0.33, −0.43) to the zone-boundary point k = (0.5, 0.5, −0.5). At their nearest, the two edges' k-points lie 0.29 Å⁻¹ apart. The least direct gap lies at a point near k = (0.4, 0.42, −0.07). Here k is in the reciprocal axes of the conventional cell."]}, "run_times": {"relaxation_and_ground_state": ["The learned potential PET-MAD, first guess at the structure, which DFT may not use (64 atoms): 42 s on 4 vCPUs (AMD EPYC).", "r²SCAN+rVV10 single point, 2 runs (64 atoms, spin-polarised): 17 s (18 k-points) and 22 s (25 k-points) on 16 vCPUs (Intel Xeon).", "r²SCAN+rVV10 relaxation, 4 runs (64 atoms): from 19 s (18 k-points, 8 steps) to 37 s (64 k-points, 2 steps) on 16 vCPUs, summing to 2.0 min.", "r²SCAN+rVV10 single point with band energies, 3 runs (64 atoms, 25 k-points): from 15 s (bands at 15 k-points) to 40 s (bands at 51 k-points) on 16 vCPUs (Intel Xeon), summing to 88 s.", "Together these used 69 vCPU-minutes."]}}